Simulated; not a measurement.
{"material": "amorphous Zr₆₇B₂₂Nb₁₁", "family": "amorphous metals", "design": {"base": "Zr", "second": "Nb", "second_percent": 11, "third": "B", "third_percent": 22, "fourth": null, "fourth_percent": 0}, "nominal_atomic_percent": {"B": 22.0, "Nb": 11.0, "Zr": 67.0}, "method": "One cell of this glass, which learned potentials quenched from the melt and DFT then relaxed. One cell's values scatter about the glass's. So fast a quench leaves more disorder than a real glass has, and the composition may really crystallise or unmix. VASP then calculated the cells in r²SCAN at one k-point, without spin. A cell counts as relaxed if no force is over 0.15 eV/Å. For the moduli, our DFT code relaxed the atoms of this cell further, to a tolerance of 0.01 eV/Å, in r²SCAN at one k-point, at VASP's volume and with spin treated as in VASP. Atoms moved by up to 0.34 Å, so the moduli are of a slightly different structure from the other values'. Our DFT code then relaxed the atoms again under each of six strains, at ±1%. A cell gives no moduli if an atom then moves by over 0.15 Å. One k-point is coarse for a metal, so a finer mesh could move the moduli either way. The moduli are Voigt's averages, an upper bound. Neighbours are counted within the mean of their solid-angle shells (but within 0.4 Å of the sum of their covalent radii for a pair of B or P with B, Si, P or Ge), and their means are over the atoms. The mean bond length is over all those pairs. The check against measurements used each kind of bond's median instead, and not this mean. The formation energy is from the elements' crystals and molecules, whose runs had their own cutoff and k-meshes, with no correction.", "check_against_measurements": {"summary": "Against measurements on amorphous metals, this method's mean error, and its root-mean-square error in a change, were: density 3% high and 9% (31 cases); Young's modulus 9% low and 17% (58 cases, and 2 with no value). Over amorphous materials of all sorts, they were 1% high and 2% for 50 bond lengths, and 1% high and 13% for 53 coordination numbers. No formation energy or thermal conductivity was compared. Magnetisations were compared almost only for alloys rich in Fe, Co and Ni. The spins start parallel, so a dilute alloy can keep a moment here and really be no ferromagnet, as Co₄₅Y₅₅ did, with 0.12 T. Moduli for which DFT relaxed the atoms under strain, as here, weren't compared with measurements. In those that were, a learned potential proposed how the atoms shift, which relaxes them less fully, and so gives stiffer values. So this record's method is probably further below measured moduli, on average, than that comparison shows.", "properties": {"density": {"bar": "missed, with an error in a change of 9%, against a bar of 5.5% and 80% for predicting no change", "least_change_taken_as_resolved": "10%"}, "Young's modulus": {"bar": "unchecked", "least_change_taken_as_resolved": "22%"}}}, "atoms_in_the_cell": {"B": 23, "Nb": 11, "Zr": 69}, "density_g_per_cm3": 6.481, "youngs_modulus_gpa": 84.857, "mean_coordination": 11.864, "mean_bond_length_angstrom": 3.01, "formation_energy_ev_per_atom": -0.125, "bulk_modulus_gpa": 106.716, "shear_modulus_gpa": 31.027, "failures": [], "structure_from_the_learned_potential": {"cubic_cell_side_angstrom": 12.487, "positions_angstrom": {"B": [[10.378, 1.292, 3.506], [3.524, 5.711, 11.81], [0.243, 4.94, 2.673], [6.973, 1.284, 9.11], [3.22, 11.039, 8.027], [0.875, 1.104, 8.515], [4.956, 8.652, 4.613], [11.848, 7.182, 4.611], [0.702, 6.405, 3.642], [11.167, 6.817, 6.144], [8.846, 7.731, 2.81], [1.167, 9.709, 10.599], [12.17, 12.395, 8.946], [5.482, 0.747, 8.481], [10.626, 2.716, 0.055], [10.331, 0.816, 5.19], [8.768, 6.13, 2.254], [0.473, 11.218, 1.837], [4.258, 10.86, 0.143], [4.471, 11.859, 8.846], [10.341, 1.201, 11.788], [9.17, 9.77, 0.081], [4.266, 2.871, 5.138]], "Nb": [[7.88, 9.823, 2.144], [8.417, 2.97, 8.379], [11.844, 4.867, 4.83], [1.817, 11.788, 9.842], [4.235, 7.716, 0.186], [11.888, 10.017, 9.064], [6.821, 11.321, 9.415], [3.456, 3.246, 11.842], [1.847, 7.493, 10.951], [10.622, 11.602, 6.883], [9.491, 7.674, 7.592]], "Zr": [[9.988, 9.049, 4.515], [5.202, 0.374, 11.034], [8.893, 5.813, 9.959], [11.845, 4.992, 12.301], [12.425, 2.119, 4.315], [6.162, 5.715, 11.816], [3.152, 1.719, 8.931], [4.282, 9.821, 2.364], [3.79, 2.082, 2.885], [1.094, 11.747, 6.95], [4.137, 6.64, 9.581], [5.827, 2.619, 0.535], [12.006, 6.741, 8.897], [10.553, 3.746, 2.501], [11.905, 11.649, 4.219], [5.889, 2.669, 6.932], [0.695, 3.686, 7.672], [5.192, 9.757, 7.372], [2.176, 12.109, 3.336], [3.513, 4.403, 7.228], [6.792, 8.116, 9.351], [11.715, 0.787, 1.444], [1.305, 3.032, 1.359], [8.312, 10.129, 7.195], [4.419, 0.046, 6.291], [1.736, 9.671, 0.481], [1.3, 6.592, 6.167], [4.303, 4.957, 1.66], [7.792, 0.414, 6.808], [1.753, 4.686, 10.299], [2.282, 4.459, 4.171], [6.178, 10.735, 4.587], [6.484, 9.727, 12.16], [10.723, 3.406, 10.052], [10.842, 9.997, 1.73], [1.668, 6.274, 1.138], [5.83, 12.228, 1.654], [10.237, 4.843, 7.31], [2.982, 9.824, 5.415], [8.937, 2.819, 5.122], [0.695, 8.954, 3.446], [6.333, 1.539, 4.137], [9.167, 6.013, 4.647], [8.718, 1.705, 1.643], [12.117, 9.047, 6.455], [2.077, 8.856, 8.303], [8.943, 4.653, 0.243], [3.28, 7.262, 3.521], [11.124, 6.837, 2.257], [8.56, 11.958, 12.323], [11.254, 1.717, 7.308], [11.777, 11.385, 11.558], [3.93, 9.921, 10.41], [4.406, 7.05, 6.4], [2.282, 1.844, 5.923], [5.59, 3.491, 9.759], [7.199, 7.96, 5.429], [6.999, 5.572, 7.556], [5.536, 4.865, 4.663], [9.658, 0.205, 9.495], [2.517, 0.2, 0.275], [11.61, 8.169, 11.728], [7.333, 4.154, 2.64], [8.081, 2.265, 11.129], [0.249, 1.759, 10.837], [8.861, 11.958, 3.818], [9.26, 9.523, 10.2], [8.642, 7.54, 0.229], [6.394, 7.298, 2.51]]}}, "structure_relaxed_by_dft": {"cubic_cell_side_angstrom": 12.469, "positions_angstrom": {"B": [[10.243, 1.289, 3.498], [3.444, 5.756, 11.837], [0.239, 4.978, 2.614], [7.013, 1.301, 9.065], [3.148, 11.115, 8.068], [0.732, 1.129, 8.646], [4.958, 8.589, 4.632], [11.888, 7.187, 4.578], [0.725, 6.418, 3.604], [11.165, 6.849, 6.111], [8.798, 7.663, 2.837], [1.029, 9.719, 10.642], [12.064, 12.322, 8.971], [5.452, 0.817, 8.554], [10.466, 2.669, 0.044], [10.164, 0.797, 5.196], [8.788, 6.08, 2.188], [0.504, 11.276, 1.823], [4.212, 10.963, 0.199], [4.48, 11.861, 8.818], [10.277, 1.103, 11.8], [9.876, 9.611, 12.315], [4.342, 2.899, 5.109]], "Nb": [[7.862, 9.758, 2.173], [8.45, 3.065, 8.504], [11.895, 4.853, 4.795], [1.687, 11.764, 9.89], [4.294, 7.713, 0.226], [11.812, 9.935, 9.003], [6.767, 11.344, 9.305], [3.344, 3.38, 11.803], [1.914, 7.558, 11.025], [10.57, 11.475, 6.824], [9.574, 7.724, 7.568]], "Zr": [[9.997, 8.958, 4.573], [5.198, 0.378, 11.03], [8.936, 5.891, 9.871], [12.032, 4.74, 12.466], [12.202, 2.107, 4.45], [6.08, 5.587, 11.8], [3.083, 1.603, 8.841], [4.28, 9.798, 2.346], [3.962, 2.082, 2.774], [1.068, 11.832, 6.961], [4.099, 6.74, 9.579], [5.72, 2.708, 0.381], [12.027, 6.754, 8.686], [10.463, 3.801, 2.52], [11.927, 11.699, 4.22], [5.943, 2.681, 6.948], [0.723, 3.533, 7.527], [5.081, 9.661, 7.392], [2.299, 12.114, 3.354], [3.514, 4.312, 7.255], [6.779, 8.133, 9.29], [11.661, 0.844, 1.465], [1.424, 2.917, 1.72], [8.175, 10.144, 7.161], [4.505, 0.042, 6.357], [1.728, 9.643, 0.491], [1.37, 6.527, 6.179], [4.273, 5.01, 1.695], [7.933, 0.516, 6.781], [1.683, 4.833, 10.129], [2.391, 4.501, 4.215], [6.113, 10.675, 4.538], [6.306, 9.726, 12.06], [10.77, 3.423, 10.056], [10.845, 10.083, 1.848], [1.669, 6.338, 1.15], [5.963, 12.166, 1.563], [10.303, 4.762, 7.244], [2.969, 9.879, 5.421], [8.839, 2.858, 5.04], [0.709, 8.988, 3.426], [6.308, 1.561, 4.156], [9.138, 5.957, 4.614], [8.666, 1.668, 1.626], [12.246, 9.056, 6.397], [2.036, 8.917, 8.346], [9.058, 4.733, 0.135], [3.172, 7.344, 3.555], [11.107, 6.858, 2.224], [8.612, 11.682, 12.305], [11.128, 1.627, 7.316], [11.695, 11.296, 11.605], [3.88, 10.0, 10.433], [4.451, 6.898, 6.316], [2.338, 1.814, 5.672], [5.514, 3.378, 9.726], [7.223, 7.944, 5.574], [6.999, 5.569, 7.565], [5.78, 4.781, 4.679], [9.555, 0.16, 9.491], [2.413, 0.226, 0.298], [11.57, 8.002, 11.601], [7.249, 4.166, 2.445], [8.061, 2.182, 11.166], [0.208, 1.769, 10.971], [8.805, 11.877, 3.804], [9.229, 9.528, 10.043], [8.507, 7.684, 0.283], [6.337, 7.292, 2.665]]}}, "run_times": ["melt and quench on the learned potential PET-MAD-S 1.6, 6 runs (97 to 103 atoms): 7,190 to 8,065 s each on 4 vCPUs (AMD EPYC).", "tight r²SCAN relaxation in our DFT code, 6 runs (97 to 103 atoms): 33 to 86 s each on 16 vCPUs (AMD EPYC, Intel Xeon).", "r²SCAN relaxations in our DFT code at a strain of each sign, 22 runs (97 to 103 atoms): 57 to 248 s each on 16 vCPUs (AMD EPYC, Intel Xeon)."]}